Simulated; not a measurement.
{"film": "amorphous In–Ga–Zn oxide (In:Ga:Zn = 1:3:2)", "atoms_in_a_cell": {"In": 12, "Ga": 36, "Zn": 24, "O": 96}, "method": "Plane-wave PAW calculations in our DFT code, on periodic amorphous cells of about 72 metal atoms, which a learned potential quenched and r²SCAN relaxed. The other methods are single points there, and the nuclei are at rest. DD-PBE0 has 1/ε∞ of exact exchange, and HISS is a double range-separated hybrid. DD-RSH-CAM has Thomas and Fermi's range here, counting the d shells, which isn't fitted to ε(q) as the published method's is. In the gaps that share is 0.294 and that range 1.29 Å⁻¹, while for ε∞ DD-PBE0's share is 1.11 over r²SCAN's ε∞ of the cell. The structures are from the one k-point (¼, ¼, ¼), and the levels and masses from a 2×2×2 mesh that includes Γ. Permittivities are by perturbation theory, with the field on a shifted 2×2×2 mesh. The middle of the smooth cutoff is at 540 eV, or 510 in the hybrids and 570 in TASK, and the ageing's trials were at 330.", "film's_making": "The film is modelled by 8 cubic, periodic and stoichiometric cells of 168 atoms, with no surface and no hydrogen of their own. A learned potential cooled each from a melt, at 10 K/ps from 1,900 to 700 K, at no pressure. r²SCAN relaxed the cells to zero pressure, though a cube keeps a shear stress of about 1 GPa, and aged them: it put a vacancy (neutral, and +2) or a proton at each O, or a hydride beside each metal atom, relaxed, undid that and relaxed again, and kept any form that was over 0.04 eV lower with no O–O or metal–metal bond. A wider search can still find lower ones. A sputtered or ALD film isn't made so, and its structure may differ.", "definitions": "The gap is from the highest filled level to the lowest empty one. The former is a localised tail state, so it isn't a Tauc gap. An edge's zero is the electrostatic potential within 0.5 Å of the O nuclei, less the free atom's, as a mean. It depends on the PAW datasets, so only changes between films in one method mean anything. Those aren't band offsets, since the zero moves with O's neighbours, as a core level does. The mass is the mean of three at the conduction band's minimum, with no carriers. The ions' part is harmonic and at fixed strain, and one soft mode can raise it greatly, so a film's is its cells' median. A metal atom is bonded to each O within 2.65 Å for In, 2.4 for Ga and 2.5 for Zn. The number of atoms that a state is spread over is the inverse of the sum of their shares' squares. Bragg strength is the mean of the three largest |⟨exp(ik·r)⟩|², and crystal-like atoms are counted by Steinhardt's q₆, each for the more ordered of the cations and the anions. A cell that passed 0.35 or 25% was dropped.", "known_errors": "In one cell of InGaZnO₄, Γ alone gave gaps within 0.05 eV (1.1%) of this mesh's in r²SCAN, TASK, HSE06, PBE0, DD-RSH-CAM and G₀W₀, and finer meshes raised r²SCAN's ε∞ by 0.4%. G₀W₀'s gap there, at Γ, was 21% wider from HSE06 than from r²SCAN. Before any ageing, eight cells of InGaZnO₄ that were three times as large had mean gaps at Γ 11 ± 4% narrower in r²SCAN and 7 ± 2% in HSE06 than eight of this size (with standard errors). So the gap isn't converged in size, probably since a larger cell holds a deeper tail state. In r²SCAN those cells were 1.3 ± 0.8% denser, and their mean bonds 0.1 to 0.2% longer. For ten cells drawn at random across the films, r²SCAN in VASP (at 600 eV, with its own PAW datasets) gave gaps at Γ 1.2 to 2.7% narrower than our DFT code's, and pressures of 0.8 to 1.1 GPa, which our DFT code's stiffnesses turn into 0.8 to 1.2% more volume. With harder datasets, at 750 eV and Γ alone, one of them had −0.6 GPa.", "lab_check": "Against measured films, r²SCAN's densities of InGaZnO₄, In₂O₃ and Ga₂O₃ were 2.3% off and the peaks of six bond lengths 0.9% (root mean squares), within our bars of 5 and 2%. Ten measured gaps, of eight compositions from In:Ga:Zn 1:0:1 to Ga₂O₃, were compared with the nearest of ours. On average HSE06's were 21% too narrow, which misses our bar of 15%, r²SCAN's 56%, TASK's 25% and those of G₀W₀ on r²SCAN 6%, while HISS's were 8% too wide, DD-PBE0's 9% and DD-RSH-CAM's 34%. A measured gap is an extrapolated onset, which leaves out the tail states that set these. HSE06's changes with composition were off by 18% of the measured changes (0.14 eV), within our bar of 50%. With no bar set, for InGaZnO₄ and Ga₂O₃ the root of DD-PBE0's ε∞ was 3 to 5% under the refractive index at 620 to 980 nm, and that ε∞ with the ions' part was 1 and 10% over the static permittivity. The masses and edges weren't checked.", "cell": 2, "structure_in_r²SCAN": {"cube's_side_Å": 12.808, "positions_Å": ["In 4.109 10.857 5.684", "In 1.651 1.005 0.884", "In 5.472 4.993 8.173", "In 2.938 7.346 6.267", "In 1.669 0.140 10.483", "In 10.875 9.198 2.298", "In 12.179 1.114 4.046", "In 8.924 1.004 12.055", "In 3.947 3.056 2.990", "In 10.901 12.454 1.520", "In 12.261 6.268 4.130", "In 4.818 0.191 11.768", "Ga 8.088 10.825 0.872", "Ga 11.587 7.910 12.230", "Ga 8.553 5.785 4.779", "Ga 8.071 7.103 7.879", "Ga 5.358 9.597 2.604", "Ga 0.809 11.002 5.359", "Ga 12.110 3.177 9.743", "Ga 5.064 7.961 8.764", "Ga 5.460 2.328 9.646", "Ga 4.035 0.234 7.840", "Ga 6.828 0.926 1.563", "Ga 5.230 4.842 5.124", "Ga 1.851 7.901 0.279", "Ga 10.010 2.940 1.765", "Ga 10.523 7.631 9.241", "Ga 6.885 6.179 10.802", "Ga 3.464 10.294 9.455", "Ga 9.807 8.435 5.613", "Ga 2.443 2.779 8.654", "Ga 9.822 4.759 11.743", "Ga 8.484 2.595 9.477", "Ga 10.010 10.577 11.394", "Ga 2.605 1.017 5.238", "Ga 1.333 8.441 3.296", "Ga 0.482 3.588 1.959", "Ga 8.675 1.077 4.115", "Ga 7.295 11.513 6.151", "Ga 12.587 8.240 6.934", "Ga 11.126 12.715 9.275", "Ga 9.111 10.240 8.323", "Ga 4.093 12.425 2.507", "Ga 8.300 10.438 3.735", "Ga 10.028 1.657 6.847", "Ga 4.844 4.751 0.359", "Ga 6.416 6.692 2.517", "Ga 4.892 7.838 12.803", "Zn 2.477 5.994 3.093", "Zn 8.386 7.763 12.698", "Zn 10.504 11.624 5.900", "Zn 0.963 11.248 2.246", "Zn 0.073 10.806 12.377", "Zn 3.315 5.898 10.804", "Zn 0.306 3.283 6.115", "Zn 9.631 6.162 1.804", "Zn 5.535 1.214 5.043", "Zn 6.096 8.358 5.554", "Zn 10.589 3.781 4.470", "Zn 0.943 5.238 8.096", "Zn 7.835 3.333 6.678", "Zn 2.129 3.179 11.811", "Zn 7.013 12.383 9.476", "Zn 0.006 5.741 11.034", "Zn 0.263 10.289 8.771", "Zn 6.436 9.798 11.159", "Zn 12.011 1.617 12.098", "Zn 3.214 10.585 12.796", "Zn 7.043 3.275 12.251", "Zn 10.654 4.899 7.155", "Zn 7.012 3.481 3.022", "Zn 1.787 7.797 9.224", "O 8.447 0.826 10.030", "O 3.297 7.553 11.968", "O 9.580 9.104 3.938", "O 2.656 11.989 1.425", "O 7.667 11.317 7.948", "O 8.847 8.572 9.082", "O 12.046 4.794 5.538", "O 4.493 10.948 3.486", "O 1.115 1.944 4.913", "O 6.967 0.906 3.389", "O 5.036 9.416 9.881", "O 9.492 10.873 2.094", "O 2.435 7.689 2.020", "O 9.243 4.457 5.817", "O 11.892 8.676 8.597", "O 8.909 3.007 3.300", "O 7.105 9.971 5.157", "O 6.365 11.674 11.178", "O 7.047 10.312 2.300", "O 4.122 3.493 9.120", "O 3.904 1.456 6.453", "O 8.465 9.781 12.169", "O 11.134 6.882 10.773", "O 3.942 5.014 3.735", "O 1.771 9.631 9.788", "O 8.803 3.265 11.172", "O 3.818 0.991 3.728", "O 11.477 7.694 5.629", "O 0.494 2.815 0.194", "O 10.540 0.043 7.525", "O 7.332 5.853 9.040", "O 6.389 7.911 7.491", "O 6.095 4.840 11.802", "O 5.463 3.528 1.600", "O 10.337 7.825 0.765", "O 10.238 0.666 3.236", "O 5.727 8.050 3.503", "O 2.891 1.309 11.926", "O 12.093 4.188 8.254", "O 1.160 2.867 10.093", "O 5.105 6.418 1.191", "O 9.954 4.542 0.794", "O 1.553 5.969 9.907", "O 0.734 5.218 2.691", "O 6.925 5.437 3.828", "O 10.296 12.141 12.254", "O 9.923 9.937 6.703", "O 8.349 7.301 5.870", "O 12.406 7.969 2.887", "O 3.381 8.187 8.153", "O 6.560 4.690 6.435", "O 9.568 2.956 8.066", "O 1.081 7.024 7.387", "O 1.810 3.722 7.265", "O 5.355 0.585 9.065", "O 4.915 6.349 9.753", "O 3.333 11.542 11.013", "O 1.619 7.151 4.609", "O 8.633 6.171 11.555", "O 10.070 5.904 3.654", "O 0.420 12.751 12.191", "O 0.130 0.295 2.245", "O 4.249 5.737 6.480", "O 1.370 10.176 3.782", "O 5.830 1.978 11.397", "O 11.561 9.620 11.563", "O 4.175 8.860 5.539", "O 5.584 3.063 4.430", "O 8.396 1.598 5.903", "O 4.760 9.521 0.793", "O 5.123 0.343 1.142", "O 11.285 2.212 5.650", "O 7.865 2.304 0.853", "O 2.561 0.940 8.780", "O 11.680 3.052 2.792", "O 3.240 4.630 12.303", "O 0.632 9.878 6.771", "O 8.711 11.957 4.916", "O 11.537 4.262 11.147", "O 6.453 7.860 11.746", "O 11.332 1.536 10.210", "O 12.087 10.680 1.444", "O 2.344 12.023 5.519", "O 5.663 12.328 5.994", "O 7.828 12.569 0.565", "O 0.353 7.019 12.529", "O 3.765 11.227 7.862", "O 7.931 7.076 1.635", "O 2.133 2.663 2.141", "O 12.123 11.963 4.974", "O 10.039 11.168 9.643", "O 6.858 3.099 8.735", "O 10.520 1.624 0.545", "O 1.546 9.716 0.213", "O 9.898 6.487 7.963", "O 0.031 12.061 9.398"], "greatest_shear_stress_from_being_held_cubic_GPa": 1.2}, "network_in_r²SCAN": {"percent_of_atoms_by_their_number_of_bonds": {"In": {"5": 50, "6": 50}, "Ga": {"4": 86, "5": 14}, "Zn": {"4": 79, "5": 17, "6": 4}, "O": {"3": 70, "4": 30}}, "bonds'_quartiles_Å": {"In–O": [2.114, 2.158, 2.216], "Ga–O": [1.836, 1.854, 1.886], "Zn–O": [1.946, 1.985, 2.072]}, "percent_of_linked_polyhedra_that_share": {"a corner": 86, "an edge": 14, "a face": 0}, "radius_of_a_cell's_widest_void_to_the_nuclei_Å": 2.7, "Bragg_strength": 0.22, "percent_of_crystal-like_atoms": 7, "mean_Bader_charges_e": {"In": 1.96, "Ga": 1.94, "Zn": 1.33, "O": -1.31}}, "edge_states_in_HSE06": {"highest_filled": {"atoms_that_it_is_spread_over": 16, "percent_on": {"In": 2, "Ga": 2, "Zn": 13, "O": 83}}, "lowest_empty": {"atoms_that_it_is_spread_over": 150, "percent_on": {"In": 12, "Ga": 21, "Zn": 16, "O": 51}}}, "warnings_on_these_values": ["permittivities: soft_polar_mode"], "values": {"gap, in eV": {"r²SCAN": 1.63, "TASK": 2.64, "HSE06": 2.78, "HISS": 3.7, "DD-PBE0": 3.92, "DD-RSH-CAM": 4.68, "G₀W₀ on r²SCAN": 3.35}, "valence edge against a reference at the O atoms, in eV": {"r²SCAN": -10.08, "TASK": -10.56, "HSE06": -10.92, "HISS": -11.92, "DD-PBE0": -11.65, "DD-RSH-CAM": -12.43}, "conduction edge against a reference at the O atoms, in eV": {"r²SCAN": -8.46, "TASK": -7.92, "HSE06": -8.14, "HISS": -8.22, "DD-PBE0": -7.74, "DD-RSH-CAM": -7.75}, "electron's effective mass, in m₀": {"r²SCAN": 0.255, "TASK": 0.312, "HSE06": 0.278}, "optical permittivity ε∞": {"r²SCAN": 3.82, "DD-PBE0": 3.43}, "ions' part of the static permittivity": {"r²SCAN": 8.0}, "density, in g/cm³": {"r²SCAN": 5.53}, "mean In–O bond, in Å": {"r²SCAN": 2.171}, "mean Ga–O bond, in Å": {"r²SCAN": 1.872}, "mean Zn–O bond, in Å": {"r²SCAN": 2.017}, "mean number of bonds of In": {"r²SCAN": 5.5}, "mean number of bonds of Ga": {"r²SCAN": 4.14}, "mean number of bonds of Zn": {"r²SCAN": 4.25}, "mean number of bonds of O": {"r²SCAN": 3.3}}, "ageing_in_r²SCAN": {"trials": 360, "of_which_lowered_the_cell": 0, "lower_forms_taken": 0, "each_cell's_fall_in_energy_eV": [0.0], "like_trials_afterwards_at_random_sites": 24, "falls_of_over_0.04_eV_in_those": []}, "note_on_the_runs": "A run of the ageing, or of its test, holds dozens to hundreds of relaxations, of which only the longest gives the steps and atoms below. A figure in a warning there is one run's.", "run_times": ["anneals by molecular dynamics, and relaxations with a learned potential, and not DFT, 7 runs (168 atoms): 122 to 1,070 s each on one shared H100.", "r²SCAN relaxation of the atoms and the volume, in our DFT code (168 atoms): 12 s on one H200.", "r²SCAN relaxations that age the cell, in our DFT code, 2 runs (167 to 169 atoms): 134 to 1,213 s each on one H200.", "permittivities by perturbation theory, in r²SCAN and then DD-PBE0, in our DFT code (168 atoms): 160 s on one H200.", "single points in r²SCAN, TASK, HSE06, HISS, DD-PBE0, DD-RSH-CAM, with the search for lower states, in our DFT code (168 atoms): 175 s on one H200.", "G₀W₀ on r²SCAN, in our DFT code (168 atoms): 37 s on one H200.", "effective masses by perturbation theory, in r²SCAN, TASK and HSE06, in our DFT code (168 atoms): 20 s on one H200.", "r²SCAN relaxations that test the cell's ageing, in our DFT code (167 atoms): 93 s on one H200."]}